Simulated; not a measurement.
{"material": "Nb(110) on Ti₅Si₃(10−10) (Mn₅Si₃ structure)", "family": "metal films on silicides and a germanide", "design": {"metal": "Nb(110)", "substrate": "Ti5Si3(10-10)"}, "interface": "Nb(110) on Ti₅Si₃(10−10) (Mn₅Si₃ structure)", "metal_structure": "bcc", "model": "A clean film on a clean face, at 0 K. It is strained to a common cell with at least six of its atoms to a layer, and never to a smaller one or a multiple of that, even where the two lattices match, so it usually meets the face at many different sites. The work of adhesion is the work to part them, or twice the metal's surface energy if that is less. The contact angle follows from it by the Young–Dupré equation.", "method": "r²SCAN+rVV10 with PAW at 450 eV, in the DFT code. The learned potential PET-MAD searched for the face's reconstruction and the film's placing, and DFT relaxed the lowest that it found, with the ceramic's lower half held and the film's outer layers rigid. There is no dipole correction. Each material's crystal and surface energy, and an insulator's band edges, were calculated once beforehand, and aren't among this design's timed runs.", "check_against_measurements": {"summary": "No measurement of wetting was found for these crystals, so the values are unchecked. On insulating oxides and halides, the same method's changes were 0.73 J/m² off, against 0.84 for predicting none.", "properties": {}}, "known_limit": "The work to part is the strained film's, while the metal's surface energy is the unstrained one. The contact angle, the cap on the work of adhesion and any interface energy therefore mix the two, and may be biased where the strain changes the film's area by over 5%, as it does in this cell. The size of that bias wasn't calculated.", "work_of_adhesion_J_per_m2": 4.14, "work_to_part_J_per_m2": 4.14, "work_to_part_before_sides_relax_J_per_m2": 4.57, "work_to_part_by_PET_MAD_J_per_m2": 3.75, "given_back_as_sides_relax_J_per_m2": {"film": 0.33, "ceramic": 0.1}, "contact_angle_degrees": 48, "metal_surface_energy_J_per_m2": 2.48, "ceramic_surface_energy_mean_of_both_faces_J_per_m2": 2.5, "first_layer_above_highest_ceramic_atom_angstrom": 1.97, "first_layer_to_nearest_ceramic_atom": {"Nb–Si": {"least_angstrom": 2.53, "mean_angstrom": 2.68, "film_atoms": 9, "film_atoms_near_the_least": 7, "near_means_within_angstrom": 0.35}, "Nb–Ti": {"least_angstrom": 2.82, "mean_angstrom": 2.91, "film_atoms": 9, "film_atoms_near_the_least": 9, "near_means_within_angstrom": 0.35}}, "in_the_top_angstrom_of_a_cell_of_the_bare_face": "2 Si and 4 Ti", "area_angstrom2": 75.8, "film_principal_strains": [0.0631, 0.0318], "angle_as_laid_between_film_shortest_in_plane_bond_and_face_shortest_repeat_degrees": 16.2, "k_mesh": [3, 3, 1], "crystals": ["Ti₅Si₃ is indexed in P63/mcm, with a = 7.432 Å, c = 5.100 Å, as DFT relaxed it. It started from the Crystallography Open Database's entry 1541130, which PET-MAD relaxed first."], "structure_relaxed_by_PET_MAD": {"cell_angstrom": [[-7.432, 5.1, 0.0], [-7.432, -5.1, 0.0], [0.0, 0.0, 31.307]], "elements": ["Si", "Si", "Si", "Si", "Ti", "Ti", "Ti", "Ti", "Ti", "Ti", "Ti", "Ti", "Si", "Si", "Ti", "Ti", "Ti", "Ti", "Si", "Si", "Ti", "Ti", "Ti", "Ti", "Ti", "Ti", "Ti", "Ti", "Si", "Si", "Si", "Si", "Si", "Si", "Si", "Si", "Ti", "Ti", "Ti", "Ti", "Ti", "Ti", "Ti", "Ti", "Si", "Si", "Ti", "Ti", "Ti", "Ti", "Si", "Si", "Ti", "Ti", "Ti", "Ti", "Ti", "Ti", "Ti", "Ti", "Si", "Si", "Si", "Si", "Nb", "Nb", "Nb", "Nb", "Nb", "Nb", "Nb", "Nb", "Nb", "Nb", "Nb", "Nb", "Nb", "Nb", "Nb", "Nb", "Nb", "Nb", "Nb", "Nb", "Nb", "Nb", "Nb", "Nb", "Nb", "Nb", "Nb", "Nb", "Nb", "Nb", "Nb", "Nb", "Nb", "Nb", "Nb", "Nb"], "positions_angstrom": [[-5.969, 1.273, 5.5], [-5.969, -3.827, 5.5], [-8.896, -1.276, 5.5], [-8.896, 3.825, 5.5], [-3.716, -0.001, 5.896], [-11.148, -0.001, 5.896], [-3.718, 2.549, 5.88], [-3.718, -2.551, 5.88], [-6.492, 3.821, 6.388], [-6.492, -1.279, 6.388], [-8.374, -3.824, 6.388], [-8.374, 1.277, 6.388], [-11.969, -1.28, 8.013], [-4.537, -1.28, 8.013], [-5.578, 1.273, 8.05], [-5.578, -3.828, 8.05], [-9.289, -1.273, 8.05], [-1.857, -1.273, 8.05], [-2.897, 1.278, 8.013], [-10.329, 1.278, 8.013], [-8.357, -3.824, 9.636], [-8.357, 1.276, 9.636], [-6.508, 3.825, 9.636], [-6.508, -1.275, 9.636], [-3.716, -0.0, 10.157], [-11.148, -0.0, 10.157], [-3.716, 2.55, 10.16], [-3.716, -2.55, 10.16], [-8.889, -1.275, 10.553], [-8.889, 3.825, 10.553], [-5.974, 1.275, 10.553], [-5.974, -3.825, 10.553], [-2.26, 1.282, 11.937], [-9.696, 1.279, 11.936], [-12.6, -1.275, 11.937], [-5.173, -1.278, 11.938], [0.004, 0.006, 12.322], [-7.436, -0.003, 12.321], [-7.431, -2.549, 12.338], [-7.431, 2.551, 12.344], [-10.212, -1.276, 12.881], [-2.789, -1.269, 12.852], [-4.641, 1.268, 12.854], [-12.081, 1.276, 12.883], [-8.206, -1.267, 14.495], [-8.243, 3.881, 14.462], [-1.892, 1.297, 14.474], [-9.338, 1.287, 14.465], [-12.956, -1.288, 14.466], [-5.541, -1.298, 14.474], [-6.619, 1.221, 14.462], [-6.658, -3.832, 14.496], [-4.609, 1.239, 16.092], [-12.173, 1.186, 16.146], [-10.124, -1.18, 16.141], [-2.825, -1.234, 16.09], [0.096, -0.074, 16.673], [-7.53, 0.076, 16.674], [-7.434, -2.548, 16.695], [-7.431, 2.551, 16.51], [-12.5, -1.513, 16.967], [-5.233, -1.194, 17.009], [-2.201, 1.194, 17.012], [-9.796, 1.52, 16.965], [-16.746, 5.428, 19.12], [-14.274, 3.907, 19.156], [-13.561, 6.825, 18.887], [-11.76, 2.242, 18.841], [-11.152, 5.106, 18.861], [-17.969, 2.862, 18.84], [-8.747, 3.393, 18.883], [-15.46, 1.198, 19.158], [-20.422, 4.783, 19.122], [-18.584, 5.102, 21.242], [-16.144, 3.382, 21.292], [-15.237, 6.242, 21.253], [-13.591, 1.723, 21.294], [-12.758, 4.548, 21.241], [-12.0, 7.384, 21.183], [-10.304, 2.82, 21.184], [-9.547, 5.657, 21.241], [-7.069, 3.96, 21.251], [-16.934, 5.671, 23.477], [-14.456, 3.97, 23.477], [-13.631, 6.804, 23.477], [-11.979, 2.27, 23.477], [-11.154, 5.104, 23.477], [-17.76, 2.837, 23.477], [-8.676, 3.404, 23.477], [-15.282, 1.137, 23.477], [-20.237, 4.537, 23.477], [-18.585, 5.104, 25.807], [-16.108, 3.404, 25.807], [-15.282, 6.237, 25.807], [-13.631, 1.704, 25.807], [-12.805, 4.537, 25.807], [-11.979, 7.371, 25.807], [-10.328, 2.837, 25.807], [-9.502, 5.671, 25.807], [-7.025, 3.97, 25.807]]}, "structure_relaxed_by_DFT": {"cell_angstrom": [[-7.432, 5.1, 0.0], [-7.432, -5.1, 0.0], [0.0, 0.0, 31.307]], "elements": ["Si", "Si", "Si", "Si", "Ti", "Ti", "Ti", "Ti", "Ti", "Ti", "Ti", "Ti", "Si", "Si", "Ti", "Ti", "Ti", "Ti", "Si", "Si", "Ti", "Ti", "Ti", "Ti", "Ti", "Ti", "Ti", "Ti", "Si", "Si", "Si", "Si", "Si", "Si", "Si", "Si", "Ti", "Ti", "Ti", "Ti", "Ti", "Ti", "Ti", "Ti", "Si", "Si", "Ti", "Ti", "Ti", "Ti", "Si", "Si", "Ti", "Ti", "Ti", "Ti", "Ti", "Ti", "Ti", "Ti", "Si", "Si", "Si", "Si", "Nb", "Nb", "Nb", "Nb", "Nb", "Nb", "Nb", "Nb", "Nb", "Nb", "Nb", "Nb", "Nb", "Nb", "Nb", "Nb", "Nb", "Nb", "Nb", "Nb", "Nb", "Nb", "Nb", "Nb", "Nb", "Nb", "Nb", "Nb", "Nb", "Nb", "Nb", "Nb", "Nb", "Nb", "Nb", "Nb"], "positions_angstrom": [[-5.969, 1.273, 5.5], [-5.969, -3.827, 5.5], [-8.896, -1.276, 5.5], [-8.896, 3.825, 5.5], [-3.716, -0.001, 5.896], [-11.148, -0.001, 5.896], [-3.718, 2.549, 5.88], [-3.718, -2.551, 5.88], [-6.492, 3.821, 6.388], [-6.492, -1.279, 6.388], [-8.374, -3.824, 6.388], [-8.374, 1.277, 6.388], [-11.969, -1.28, 8.013], [-4.537, -1.28, 8.013], [-5.578, 1.273, 8.05], [-5.578, -3.828, 8.05], [-9.289, -1.273, 8.05], [-1.857, -1.273, 8.05], [-2.897, 1.278, 8.013], [-10.329, 1.278, 8.013], [-8.357, -3.824, 9.636], [-8.357, 1.276, 9.636], [-6.508, 3.825, 9.636], [-6.508, -1.275, 9.636], [-3.716, -0.0, 10.157], [-11.148, -0.0, 10.157], [-3.716, 2.55, 10.16], [-3.716, -2.55, 10.16], [-8.889, -1.275, 10.553], [-8.889, 3.825, 10.553], [-5.974, 1.275, 10.553], [-5.974, -3.825, 10.553], [-2.261, 1.279, 11.936], [-9.696, 1.278, 11.932], [-12.601, -1.277, 11.932], [-5.173, -1.279, 11.936], [0.004, 0.006, 12.322], [-7.438, -0.006, 12.322], [-7.433, -2.55, 12.348], [-7.433, 2.55, 12.336], [-10.221, -1.278, 12.865], [-2.79, -1.269, 12.843], [-4.644, 1.269, 12.844], [-12.077, 1.279, 12.866], [-8.233, -1.254, 14.494], [-8.242, 3.879, 14.452], [-1.875, 1.306, 14.456], [-9.336, 1.289, 14.438], [-12.963, -1.288, 14.437], [-5.562, -1.305, 14.454], [-6.626, 1.223, 14.453], [-6.635, -3.847, 14.494], [-4.615, 1.221, 16.062], [-12.177, 1.167, 16.205], [-10.122, -1.165, 16.208], [-2.824, -1.222, 16.057], [0.076, -0.078, 16.65], [-7.51, 0.079, 16.649], [-7.436, -2.55, 16.668], [-7.435, 2.552, 16.511], [-12.533, -1.534, 16.932], [-5.214, -1.216, 16.97], [-2.224, 1.211, 16.973], [-9.767, 1.535, 16.932], [-16.718, 5.332, 19.047], [-14.186, 3.894, 19.118], [-13.583, 6.804, 18.87], [-11.65, 2.254, 18.8], [-11.156, 5.101, 18.822], [-18.091, 2.843, 18.801], [-8.73, 3.403, 18.866], [-15.552, 1.214, 19.12], [-20.458, 4.863, 19.049], [-18.588, 5.101, 21.13], [-16.158, 3.373, 21.204], [-15.237, 6.224, 21.141], [-13.583, 1.731, 21.205], [-12.756, 4.557, 21.158], [-12.02, 7.381, 21.086], [-10.291, 2.822, 21.085], [-9.555, 5.648, 21.157], [-7.076, 3.979, 21.143], [-16.934, 5.669, 23.327], [-14.457, 3.969, 23.327], [-13.632, 6.802, 23.327], [-11.98, 2.269, 23.327], [-11.154, 5.102, 23.327], [-17.76, 2.835, 23.327], [-8.677, 3.402, 23.327], [-15.283, 1.135, 23.327], [-20.238, 4.536, 23.327], [-18.586, 5.102, 25.657], [-16.109, 3.402, 25.657], [-15.283, 6.236, 25.657], [-13.632, 1.702, 25.657], [-12.806, 4.536, 25.657], [-11.98, 7.369, 25.657], [-10.328, 2.835, 25.657], [-9.503, 5.669, 25.657], [-7.026, 3.969, 25.657]]}, "run_times": ["search of a film's placings with PET-MAD (100 atoms): 77 s on 16 vCPUs (AMD EPYC).", "r²SCAN+rVV10 relaxation of a slab, 5 runs (36 to 100 atoms): 26 to 201 s each on 16 vCPUs (AMD EPYC, Intel Xeon)."]}